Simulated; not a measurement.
{"formula": "YAgW2O8", "space_group": "P-1", "property": "relaxed structure and formation energy", "method": {"name": "r²SCAN", "program": "dft", "known_error": "On oxides and halides in our tests, it missed measured formation enthalpies by 0.07 eV per atom and volumes by 1% on average. Its competing phases and elements may have used any of our builds. Put on one zero, their energies agreed within 0.13 meV per atom in nine of ten, but about one magnetic run in fifty ended in another state."}, "notes": ["The values with spin–orbit coupling rest on a further run, with no atom moved. All the others leave it out.", "The hull is built from a list of measured and predicted phases of these elements, in the same method. Most of those were relaxed by a learned potential and then loosely by DFT, which in a few left the potential's cell as it was.", "In our tests the cohesive energies of 22 transition metals missed by 0.4 eV per atom on average, and a compound carries its elements' errors in proportion.", "A label such as O1 counts that element's sites, in the structure's order.", "The formation energy is relative to fcc Ag, hcp Y (ferromagnetic in r²SCAN, unlike the real metal; the moments lower that metal by about 40 meV per Y atom), bcc W and O₂ molecules.", "r²SCAN puts Cu's and Ag's filled d levels too high, so such a compound's gap is typically 0.8 to 1.5 eV too narrow, and can close."], "structure": {"cell": {"a": 5.199, "b": 5.708, "c": 6.3, "alpha": 63.64, "beta": 68.54, "gamma": 87.55}, "sites": [["Ag", "1a", 0, 0, 0], ["Y", "1e", 0.5, 0.5, 0], ["W", "2i", 0.2609, 0.8208, 0.481], ["O", "2i", 0.1303, 0.1916, 0.3137], ["O", "2i", 0.2482, 0.7138, 0.2614], ["O", "2i", 0.2894, 0.5221, 0.7315], ["O", "2i", 0.3881, -0.0309, 0.7196]], "relaxed_in": "r²SCAN", "before_relaxation": {"source": "a calculated one from the Materials Project", "space_group": "P-1", "cell": {"a": 5.236, "b": 6.01, "c": 6.253, "alpha": 69.18, "beta": 67.67, "gamma": 89.62}, "sites": [["Ag", "1a", 0, 0, 0], ["Y", "1e", 0.5, 0.5, 0], ["W", "2i", 0.2551, 0.8309, 0.4918], ["O", "2i", 0.1549, 0.1735, 0.3128], ["O", "2i", 0.2647, 0.705, 0.2634], ["O", "2i", 0.2701, 0.5693, 0.7455], ["O", "2i", 0.3603, 0.025, 0.6884]]}}, "values": {"formation_energy_eV_per_atom": -2.422, "energy_above_hull_meV_per_atom": 51, "cohesive_energy_eV_per_atom": 6.23, "band_gap_eV": 1.95, "gap_is_direct": false, "least_direct_gap_eV": 2.28, "density_g_per_cm3": 7.45, "volume_Å3_per_atom": 12.86, "magnetic_order": "none", "formation_energy_with_spin_orbit_eV_per_atom": -2.412, "band_gap_with_spin_orbit_eV": 1.92, "least_direct_gap_with_spin_orbit_eV": 2.24, "dimensions_of_bonding": 3, "is_polar": false, "nearest_neighbours_Å": {"W–O": 1.76, "Ag–O": 2.2, "Y–O": 2.26}, "neighbours": {"Ag": "8 O (4 at 2.20 to 2.46 and 4 at 2.84 to 2.92 Å) [distorted AgO₈ cube]", "Y": "8 O at 2.26 to 2.65 Å", "W": "6 O at 1.76 to 2.31 Å [WO₆ octahedron, uneven bonds, angles 70 to 109°]", "O1": "2 W at 1.95 and 2.11 Å, 1 Y at 2.26 Å and 1 Ag at 2.92 Å", "O2": "1 W at 1.76 Å, 1 Y at 2.45 Å and 1 Ag at 2.46 Å", "O3": "1 W at 1.78 Å, 1 Y at 2.29 Å and 1 Ag at 2.84 Å", "O4": "2 W at 1.88 and 2.31 Å, 1 Ag at 2.20 Å and 1 Y at 2.65 Å"}, "shortest_distances_of_other_pairs_Å": {"W–W": 3.33, "Ag–W": 3.49, "Y–W": 3.6, "Ag–Y": 3.78}, "lowest_mixture_of_other_formulas": [{"formula": "Y2W3O12", "space_group": "C2/c", "share_of_atoms": 0.708, "formation_energy_eV_per_atom": -2.866, "structure_is_by_analogy": true}, {"formula": "Ag2WO4", "space_group": "Pnnm", "share_of_atoms": 0.292, "formation_energy_eV_per_atom": -1.41, "structure_is_from": "the Materials Project"}], "energy_above_that_mixture_meV_per_atom": 19}, "notes_on_the_results": {"notes": ["DFT reaches this structure both by itself and after a learned potential has taken the relaxation's first steps. No distortion of lower symmetry was looked for, except any that an order of spins or orbitals brings, so the crystal may be unstable against one.", "Through its 8 O, Ag shares edges with 4 Y and 4 W, and corners with 4 W. Through its 8 O, Y shares edges with 4 Ag and 4 W, and corners with 4 W. Through its 6 O, W shares edges with 2 Ag, 2 Y and 2 W, and corners with 2 Ag and 2 Y.", "The crystal lies 51 meV per atom above another structure of this formula, one from the Materials Project in space group C2/m. That structure has a formation energy of −2.473 eV per atom and 12.7 Å³ per atom, and is listed with 24 atoms in its primitive cell. On its own mesh of k-points, that structure's gap is 3.3 eV in r²SCAN.", "No moments survive from a start with parallel spins.", "The band gap is indirect, from the zone-boundary point k = (0.5, 0, 0) to the zone-boundary point k = (0, 0.5, 0.5). The least direct gap lies at the zone-boundary point k = (0, 0.5, 0.5). Here k is in the reciprocal axes of the conventional cell."]}, "run_times": {"relaxation_and_ground_state": ["r²SCAN single point, 3 runs (12 atoms): from 8 s (45 k-points) to 23 s (64 k-points, spin-polarised) on 4 vCPUs, summing to 51 s.", "r²SCAN single point (12 atoms, 294 k-points): 10 s on 16 vCPUs (AMD EPYC).", "r²SCAN relaxation, 2 runs (12 atoms): 6 s (45 k-points, 2 steps) and 7 s (64 k-points, 7 steps) on 16 vCPUs (AMD EPYC).", "r²SCAN relaxation (12 atoms, 36 k-points, 9 steps): 26 s on 4 vCPUs (AMD EPYC).", "r²SCAN single point with band energies (12 atoms, 64 k-points, bands at 247 k-points): 13 s on 16 vCPUs (AMD EPYC).", "r²SCAN single point with band energies, 2 runs (12 atoms, 64 k-points): 17 s (bands at 60 k-points) and 22 s (bands at 45 k-points) on 4 vCPUs.", "r²SCAN+SOC single point with band energies (12 atoms, 45 k-points, bands at 14 k-points): 9 s on 16 vCPUs (AMD EPYC).", "Together these used 20 vCPU-minutes."]}}